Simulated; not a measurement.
{"formula": "SrAl2S4", "space_group": "Cccm", "property": "Seebeck coefficient against doping and temperature", "of": {"carriers": "electrons"}, "method": {"name": "Boltzmann equation at a constant relaxation time, on HSE06's bands with spin–orbit coupling, as our own script fitted them to its levels and r²SCAN's", "program": "The DFT code and BoltzTraP2 26.3.1", "known_error": "In our only tests with gaps over 1 eV in r²SCAN, on three oxides and TiCoSb, whose gaps reach 2.2 eV, it fell short of all 14 measured coefficients, typically by a third. Our checks add no k-points between the lines that a note describes, so a value can occasionally be off by several times what they show, above all where many bands cross near an edge, as in a supercell."}, "notes": ["Each mass is that of one parabolic band with as many electrons and the same conductivity or Seebeck coefficient.", "The values without an axis are for grains of all orientations side by side.", "While one sign of carrier conducts, the coefficient depends on how the relaxation time changes with energy, and not on its length. The second set of values has scattering in proportion to the density of states, which in doped crystals missed measurements by more, nearly always falling short, and sometimes had the wrong sign.", "The highest power factor is sought among the dopings of 10¹⁷ to 10²¹ per cm³ that give the coefficient the carriers' own sign, and leave the Fermi level within 0.5 eV of the gap.", "Doping only moves the Fermi level in the static crystal's bands, which is crude at 10²¹ per cm³. Phonon drag and polarons are left out, and whether the crystal can be so doped or so heated isn't calculated.", "The remaining notes are on the crystal's structure and ground state.", "A real form can lie above another if it is made at high pressure or temperature. DFT can also misrank two forms, as r²SCAN puts rutile above anatase, and hcp Co above bcc.", "The gap in r²SCAN is typically 20 to 30% too narrow, by our tests."], "caution": "The crystal's structure or ground state is in some doubt; see the notes after the results.", "values": {"net_doping_per_cm3": [1e+18, 1e+19, 1e+20, 1e+21], "seebeck_coefficient_microvolt_per_K": {"300 K": [-519, -323, -149, -43], "600 K": [-619, -421, -231, -80], "900 K": [-676, -478, -283, -112]}, "seebeck_coefficient_with_scattering_by_density_of_states_microvolt_per_K": {"300 K": [-464, -268, -93, 3], "600 K": [-551, -353, -165, -13], "900 K": [-604, -406, -213, -40]}, "seebeck_coefficient_by_axis_microvolt_per_K": {"a": {"300 K": [-514, -319, -145, -46], "600 K": [-618, -420, -231, -85], "900 K": [-678, -480, -286, -117]}, "b": {"300 K": [-509, -313, -138, -43], "600 K": [-608, -410, -221, -78], "900 K": [-668, -470, -276, -111]}, "c": {"300 K": [null, null, -175, -39], "600 K": [-640, -442, -246, -76], "900 K": [-684, -486, -289, -108]}}, "conductivity_over_relaxation_time_1e18_per_ohm_m_s": {"300 K": [0.044, 0.44, 4.5, 38], "600 K": [0.043, 0.43, 4.2, 33], "900 K": [0.037, 0.37, 3.6, 28]}, "conductivity_over_relaxation_time_by_axis_1e18_per_ohm_m_s": {"a": {"300 K": [0.052, 0.53, 5.3, 44], "600 K": [0.05, 0.5, 4.9, 39], "900 K": [0.043, 0.43, 4.2, 33]}, "b": {"300 K": [0.056, 0.56, 5.4, 40], "600 K": [0.05, 0.5, 4.8, 35], "900 K": [0.041, 0.41, 3.9, 29]}, "c": {"300 K": [null, null, 2.9, 29], "600 K": [0.029, 0.29, 3.0, 26], "900 K": [0.027, 0.27, 2.6, 21]}}, "fermi_level_above_the_conduction_band_bottom_eV": {"300 K": [-0.09, -0.03, 0.06, 0.25], "600 K": [-0.24, -0.12, 0.02, 0.23], "900 K": [-0.42, -0.24, -0.05, 0.19]}, "conductivity_mass_in_electron_masses": {"300 K": [0.64, 0.64, 0.62, 0.75], "600 K": [0.66, 0.66, 0.67, 0.85], "900 K": [0.76, 0.77, 0.79, 1.0]}, "seebeck_mass_in_electron_masses": {"300 K": [1.2, 1.2, 1.3, 1.4], "600 K": [1.3, 1.3, 1.3, 1.4], "900 K": [1.4, 1.4, 1.4, 1.4]}, "highest_power_factor_over_relaxation_time_1e10_W_per_m_K2_s": {"300 K": 11, "600 K": 27, "900 K": 40}, "doping_at_that_power_factor_per_cm3": {"300 K": 2e+20, "600 K": 3e+20, "900 K": 4e+20}, "seebeck_coefficient_at_that_power_factor_microvolt_per_K": {"300 K": -112, "600 K": -144, "900 K": -167}, "gap_of_these_bands_eV": 5.0}, "structure": {"cell": {"a": 5.936, "b": 10.555, "c": 10.584}, "sites": [["Sr", "4a", 0, 0, 0.25], ["Al", "8l", 0.001, 0.2606, 0], ["S", "8k", 0.25, 0.25, 0.1614], ["S", "8l", 0.2337, 0.911, 0]], "relaxed_in": "r²SCAN", "starting_structure": "a calculated one from the Materials Project"}, "ground_state": {"method": "r²SCAN", "program": "dft", "energy_above_hull_meV_per_atom": 9, "magnetic_order": "none"}, "notes_on_the_results": {"notes": ["The bands are r²SCAN's, corrected by a fit to HSE06's own levels at 42 k-points. Near the edges the fit misses a point that is left out of it by about 6 meV, on average.", "The bands have a gap of 5.00 eV, against a gap of 4.36 eV in r²SCAN with spin–orbit coupling.", "Within 0.3 eV of their bottom, the conduction bands have minima at Γ (one valley), at Γ (one valley, 0.03 eV higher), at a point near k = (0, 0.75, 0) (2 valleys, 0.07 eV higher) and at a point near k = (0.56, 0, 0) (2 valleys, 0.24 eV higher). Here k is in the reciprocal axes of the conventional cell. Valleys with a barrier of under 15 meV between them count as one. Where two bands cross, the interpolation can make the crossing look like a valley.", "The sums count the calculated bands' states within 1.2 eV of the band edges, with BoltzTraP2's limit on the Fermi function's argument (fd._FD_XMAX) set to 60. For the second set, our script finds the mean squared velocity at each energy in bins of 0.005 meV, on up to eight randomly shifted k-meshes.", "BoltzTraP2 interpolated the bands from 541 k-points that symmetry leaves distinct, and misses further points near the edges by about 1 meV. The crystal's lattice planes lie up to 10.6 Å apart, so each k-point near a band edge was put on a line of 12 across the zone, at right angles to those planes. As a check, the sums were repeated with lines of half as many, and with a Fourier series that is smoother from one line to the next, each time with other random shifts. That changes the given tables of Seebeck coefficients and conductivities by 3% or less, with a coefficient's size taken as at least 86 μV/K and at most 500. Any that it changes by over 5%, or doesn't give, is null, as is an axis's coefficient wherever its conductivity is. So is any mass or power factor that rests on one, or itself changes by over 10%, or whose best doping isn't settled.", "The remaining notes are on the crystal's structure and ground state.", "The crystal lies 9 meV per atom above another structure of this formula, one from the Materials Project in space group Fddd."]}, "run_times": {"this_property": ["r²SCAN+SOC single point with band energies, 7 runs (14 atoms, 32 k-points): from 8 s (bands at 5 k-points) to 49 s (bands at 98 k-points) on 16 vCPUs (AMD EPYC), summing to 2.3 min.", "Gaussian-process model of a hybrid's correction to the bands, 3 runs: 1 to 2 s each on 4 vCPUs (AMD EPYC), summing to 5 s.", "HSE06+SOC single point with band energies, 2 runs (14 atoms, 18 k-points, light settings): 84 s (bands at 15 k-points) and 2.0 min (bands at 19 k-points) on 16 vCPUs (AMD EPYC).", "r²SCAN+SOC single point with band energies, 3 runs (14 atoms, 32 k-points): from 61 s (bands at 108 k-points) to 94 s (bands at 107 k-points) on 16 vCPUs (Intel Xeon), summing to 4.1 min.", "BoltzTraP2, band interpolation and Boltzmann transport, 3 runs (14 atoms, 19 bands): from 29 s to 38 s (both of those: 541 irreducible k-points) on 4 vCPUs (AMD EPYC), summing to 1.7 min.", "BoltzTraP2, band interpolation and search for valleys (14 atoms, 19 bands, 224 irreducible k-points): 7 s on 4 vCPUs (AMD EPYC).", "Together these used 2.8 vCPU-hours."]}}